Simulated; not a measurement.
{"formula": "AgMnCl3", "space_group": "R-3", "property": "refractive index and optical absorption", "method": {"name": "r²SCAN+U by independent particles, moved to HSE06's gap, without excitons, local fields, phonons or spin–orbit coupling", "program": "dft", "known_error": "We have no test on magnets, and in our tests on 54 other crystals with direct gaps over 1.2 eV, it missed the refractive index measured below the gap by 3% on average."}, "notes": ["In a magnet one shift for all transitions is crude, and those within an ion's own shell, which colour many such crystals, are missing.", "The onsets share the error of HSE06's gap. We have no test on such salts of divalent manganese, and in our tests on ten ionic halides without moments, to which it gave 4 to 6 eV, HSE06 was 1.1 to 2.6 eV narrower than the measured band gap.", "The remaining notes are on the crystal's structure and ground state.", "In our tests on five chlorides and bromides, the gap in r²SCAN with a U was up to 1.5 eV too narrow.", "r²SCAN+U can choose the wrong magnetic order, or give one to a crystal that really has none."], "structure": {"cell": {"a": 6.594, "c": 18.2}, "sites": [["Ag", "6c", 0, 0, 0.1384], ["Mn", "6c", 0, 0, 0.3392], ["Cl", "18f", 0.0094, 0.3709, 0.9204]], "relaxed_in": "r²SCAN+U (U = 1.7 eV on Mn)", "starting_structure": "a calculated one, made by putting other elements into a structure from the Materials Project or the Crystallography Open Database and relaxing it with the learned potential PET-OMat"}, "values": {"refractive_index_at_long_wavelengths": 1.89, "electronic_permittivity": 3.56, "refractive_index_at_589_nm": 1.92, "refractive_index_at_589_nm_by_polarisation": {"across c": 1.93, "along c": 1.92}, "birefringence_at_long_wavelengths": 0.01, "birefringence_at_589_nm": 0.01, "abbe_number": 33, "onset_of_direct_absorption_at_1_per_μm_eV": 4.64, "onset_above_band_gap_eV": 0.62, "onset_of_direct_absorption_at_10_per_μm_eV": 5.15, "direct_absorption_at_589_nm_per_μm": 0, "efficiency_of_an_ideal_solar_cell_0.5_μm_thick_by_direct_absorption_percent": 0.0}, "ground_state": {"method": "r²SCAN+U", "program": "dft", "energy_above_hull_meV_per_atom": 7, "magnetic_order": "antiferromagnetic"}, "notes_on_the_results": {"notes": ["Every transition is moved up by 0.84 eV, which makes the least direct gap 4.03 eV, as in HSE06. That is also its band gap.", "The transition across r²SCAN+U's least direct gap is forbidden or nearly so: its Kane energy 2|p|²/m is under 0.01 eV. The first transition at that point whose mean Kane energy is 1 eV or more lies 1.03 eV higher.", "Direct absorption that is under 1 per μm, but can still matter in a thick piece, begins at the least direct gap of 4.03 eV.", "Some polarisation reaches 1 per μm at 4.51 eV, and at 4.85 eV all of them do, a spread of 0.34 eV. By axis, it is first reached at 4.51 eV across c and 4.85 eV along c.", "Up to 11 eV, the mean ε₂, smoothed by 0.1 eV, has peaks of 4.2 at 7.9 eV and 4.5 at 9.7 eV."]}, "run_times": {"this_property": ["HSE06 single point with band energies (20 atoms, 16 k-points, bands at 2 k-points, spin-polarised): 31 s on 16 vCPUs (AMD EPYC).", "r²SCAN+U single point with independent-particle optics (20 atoms, 98 k-points, 215 bands, k·p interpolation between the k-points, spin-polarised): 1.8 min on 16 vCPUs (Intel Xeon).", "r²SCAN+U single point with independent-particle optics (20 atoms, 98 k-points, 1 k-point for the optics, 59 empty bands, spin-polarised): 56 s on 16 vCPUs (Intel Xeon).", "Together these used 51 vCPU-minutes."]}}